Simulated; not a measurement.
{"formula": "FrAl(NH2)4", "space_group": "P4/n", "property": "relaxed structure and formation energy", "method": {"name": "r²SCAN+rVV10", "program": "dft", "known_error": "On layered crystals in our tests, it missed measured formation enthalpies by 0.08 eV per atom and volumes by 1.9% on average."}, "notes": ["The values with spin–orbit coupling rest on a further run, with no atom moved. All the others leave it out.", "The hull is built from a list of measured and predicted phases of these elements, in the same method. Most of those were relaxed by a learned potential and then loosely by DFT, which in a few left the potential's cell as it was.", "The formation energy leaves out zero-point energy, which matters with so much hydrogen, and in our tests those of compounds rich in N–H bonds lay 0.06 to 0.19 eV per atom below their measured enthalpies.", "A label such as H1 counts that element's sites, in the structure's order.", "Our list of phases has no other structure of this formula, so none was compared.", "Nearly all the compounds of Fr from which the hull is built are copies of like elements' compounds, so a missing competing phase is likelier than usual.", "Francium has no stable isotope, so this crystal is radioactive.", "The gap in r²SCAN+rVV10 is typically 20 to 30% too narrow, by our tests."], "values": {"formation_energy_eV_per_atom": -0.595, "energy_above_hull_meV_per_atom": 0, "band_gap_eV": 3.7, "gap_is_direct": false, "least_direct_gap_eV": 3.77, "density_g_per_cm3": 3.53, "volume_Å3_per_atom": 10.54, "magnetic_order": "none", "formation_energy_with_spin_orbit_eV_per_atom": -0.595, "band_gap_with_spin_orbit_eV": 3.7, "least_direct_gap_with_spin_orbit_eV": 3.77, "dimensions_of_bonding": 3, "is_polar": false, "nearest_neighbours_Å": {"N–H": 1.01, "Al–N": 1.85, "Fr–N": 3.45}, "neighbours": {"Fr": "12 N (4 at 3.45, 4 at 3.55 and 4 at 3.71 Å) [FrN₁₂ cuboctahedron]", "Al": "4 N at 1.85 Å [AlN₄ tetrahedron, angles 100 to 114°]", "N": "2 H at 1.01 Å (109° apart), 1 Al at 1.85 Å and 3 Fr (1 at 3.45, 1 at 3.55 and 1 at 3.71 Å)", "H1": "1 N at 1.01 Å, facing 1 N at 2.53 Å (N–H···N 169°)", "H2": "1 N at 1.01 Å, facing 1 N at 2.56 Å (N–H···N 158°)"}, "shortest_distances_of_other_pairs_Å": {"Fr–Al": 3.97}, "lowest_mixture_of_other_formulas": [{"formula": "Fr(NH3)NH2", "space_group": "Pnma", "share_of_atoms": 0.571, "formation_energy_eV_per_atom": -0.406, "structure_is_by_analogy": true}, {"formula": "NH3", "space_group": "P2_13", "share_of_atoms": 0.286, "formation_energy_eV_per_atom": -0.365, "structure_is_from": "the Materials Project"}, {"formula": "AlN", "space_group": "P6_3mc", "share_of_atoms": 0.143, "formation_energy_eV_per_atom": -1.678, "structure_is_from": "the Materials Project"}], "energy_above_that_mixture_meV_per_atom": -19}, "structure": {"origin_choice": 2, "cell": {"a": 7.482, "c": 5.271}, "sites": [["Fr", "2c", 0.25, 0.25, 0.2532], ["Al", "2a", 0.25, 0.75, 0], ["N", "8g", 0.0758, 0.6768, 0.2257], ["H", "8g", 0.0321, 0.4039, 0.795], ["H", "8g", 0.0728, 0.7328, 0.4007]], "relaxed_in": "r²SCAN+rVV10", "before_relaxation": {"source": "a guess, made by putting other elements into another crystal's structure, with its cell estimated from like compounds, by learned potentials and a fit to DFT's volumes", "space_group": "P4/n", "origin_choice": 2, "cell": {"a": 7.625, "c": 5.334}, "sites": [["Fr", "2c", 0.25, 0.25, 0.2434], ["Al", "2a", 0.25, 0.75, 0], ["N", "8g", 0.0851, 0.6618, 0.2241], ["H", "8g", 0.0233, 0.4126, 0.8085], ["H", "8g", 0.0735, 0.7183, 0.3959]]}}, "notes_on_the_results": {"notes": ["DFT reaches this structure both by itself and after a learned potential has taken the relaxation's first steps. No distortion of lower symmetry was looked for, except any that an order of spins or orbitals brings, so the crystal may be unstable against one.", "The formation energy is relative to bcc Fr (a calculated form, as the solid has never been made), fcc Al, N₂ molecules and H₂ molecules.", "The relaxed crystal is itself among the listed phases, one built by analogy with a form of CsAlN₄H₈.", "No moments survive from a start with parallel spins.", "The band gap is indirect, from a point near k = (0.44, 0.39, 0.1) to Γ. The least direct gap lies at Γ. Here k is in the reciprocal axes of the conventional cell."]}, "run_times": {"relaxation_and_ground_state": ["The learned potential PET-MAD, first guess at the structure, which DFT may not use (28 atoms): 15 s on 4 vCPUs (AMD EPYC).", "r²SCAN+rVV10 single point, 2 runs (28 atoms, 24 k-points): 30 s and 2.2 min (spin-polarised) on 4 vCPUs (Intel Xeon).", "r²SCAN+rVV10 single point, 2 runs (28 atoms): 10 s (128 k-points) and 23 s (45 k-points, spin-polarised) on 16 vCPUs (Intel Xeon).", "r²SCAN+rVV10 relaxation, 3 runs (28 atoms): from 11 s (45 k-points, 2 steps) to 92 s (24 k-points, 11 steps) on 16 vCPUs (Intel Xeon), summing to 2.5 min.", "r²SCAN+rVV10 single point with band energies, 2 runs (28 atoms, 45 k-points): 9 s (bands at 18 k-points) and 11 s (bands at 48 k-points) on 16 vCPUs (Intel Xeon).", "r²SCAN+rVV10+SOC single point with band energies (28 atoms, 24 k-points, bands at 12 k-points): 49 s on 16 vCPUs (Intel Xeon).", "Together these used 78 vCPU-minutes."]}}